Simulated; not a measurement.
{"material": "amorphous In₀.₇Ti₀.₃O₁.₆₅ on 4H-SiC", "family": "amorphous insulators on GaN and silicon carbide", "design": {"channel": "4H-SiC", "host": "In", "guest": "Ti", "share": 0.3, "nitrogen": 0}, "what": "one periodic stack of amorphous In₀.₇Ti₀.₃O₁.₆₅ and 4H-SiC(0001), with two interfaces", "formula": "In28Ti12C120H24O78Si120", "method": "Quenched from the melt with the learned potential PET-MAD, and partly relaxed in r²SCAN with the channel's inner planes held. The barriers use this stack's line-up, HSE06 edges for the channel, and dielectric-dependent PBE0 edges for the vibrating glass. The channel is two mirrored halves, whose backs are capped with hydrogen and face each other across a gap.", "check_against_measurements": {"summary": "Barriers for holes were compared with 18 photoemission values from three groups, mostly of simple oxides on GaN. A change of insulator within one group's values was 0.63 eV off, against 1.03 eV for predicting no change, but among the metal oxides alone it was hardly better than predicting no change. Barriers for electrons failed the same check (1.6 eV off, no better than no change), and oxynitrides, the interface's own dipole and the other properties are unchecked.", "properties": {"barrier for holes": {"bar": "missed, with an error in a change of 0.63 eV, where 0.5 was allowed and predicting no change gives 1.03", "least_change_taken_as_resolved": "0.65 eV"}}, "failed": {"barrier for electrons": "an error in a change of 1.63 eV, against a bar of 0.50 and 1.60 for predicting no change"}}, "known_limit": "Against 12 measured cases on GaN and SiC, ten of this method's conduction edges were within about 0.8 eV, as often high as low. MgO's was about 3 eV too low, and that of an oxide of Al and Ti 1.5 eV too high. So a change in the barrier for electrons between insulators was no better than predicting none.", "caveats": ["By our own rule, a cell is partly crystallised if its cations' strongest Bragg peak is over half a perfect crystal's. Glassy ones have 0.15 to 0.4 of it, and some lie between.", "The hybrid's gaps of these glasses can miss those of real films by about 2 eV either way. Silica's is 9.9 eV against a measured 8.9 (Afanas'ev and Stesmans, 2000), and MgO's barriers on GaN are 2.3 eV for holes and 0.1 for electrons, against a measured 1.2 and 2.8 (Supardan and colleagues, 2019)."], "quench_ps": 14.1, "partly_crystallised": false, "strongest_bragg_peak_of_the_cations": 0.193, "barriers_ev": {"electrons": -1.657, "holes": 2.153}, "r2scan_gap_at_one_k_point_ev": 1.001, "largest_force_left_ev_angstrom": 0.058, "structure_from_learned_potential": {"lattice_angstrom": [[9.228, 5.328, 0.0], [-9.228, 5.328, 0.0], [0.0, 0.0, 45.522]], "sites_fractional": [["Si", 0.9989, 0.4977, 0.6024], ["Si", 0.1651, 0.836, 0.6014], ["Si", 0.9981, 0.0005, 0.6029], ["Si", 0.1684, 0.336, 0.604], ["Si", 0.332, 0.6699, 0.6004], ["Si", 0.3331, 0.1718, 0.6035], ["Si", 0.506, 0.5057, 0.6016], ["Si", 0.662, 0.8338, 0.6019], ["Si", 0.4986, 0.0013, 0.6022], ["Si", 0.6675, 0.333, 0.6022], ["Si", 0.8366, 0.6694, 0.6014], ["Si", 0.8316, 0.1654, 0.6029], ["C", 0.1633, 0.6668, 0.5881], ["C", 0.3331, 0.0036, 0.5888], ["C", 0.1664, 0.1696, 0.5891], ["C", 0.3344, 0.5014, 0.5888], ["C", 0.4985, 0.8357, 0.5873], ["C", 0.5012, 0.3355, 0.5886], ["C", 0.6694, 0.6712, 0.5879], ["C", 0.8307, 0.0, 0.5886], ["C", 0.6666, 0.1663, 0.5883], ["C", 0.8337, 0.4993, 0.5882], ["C", 0.0011, 0.8364, 0.5875], ["C", 1.0, 0.3318, 0.5893], ["Si", 0.1655, 0.6666, 0.5467], ["Si", 0.3332, 0.001, 0.5471], ["Si", 0.1666, 0.1673, 0.5475], ["Si", 0.3333, 0.4997, 0.547], ["Si", 0.5, 0.834, 0.5464], ["Si", 0.5001, 0.3334, 0.5471], ["Si", 0.6671, 0.6676, 0.5467], ["Si", 0.8328, 0.0, 0.5471], ["Si", 0.6668, 0.1664, 0.5469], ["Si", 0.8333, 0.4996, 0.5469], ["Si", 0.0004, 0.8342, 0.5467], ["Si", 0.9999, 0.3326, 0.5473], ["C", 0.1667, 0.5, 0.533], ["C", 0.3333, 0.8333, 0.533], ["C", 0.1667, 1.0, 0.533], ["C", 0.3333, 0.3333, 0.533], ["C", 0.5, 0.6667, 0.533], ["C", 0.5, 0.1667, 0.533], ["C", 0.6667, 0.5, 0.533], ["C", 0.8333, 0.8333, 0.533], ["C", 0.6667, 1.0, 0.533], ["C", 0.8333, 0.3333, 0.533], ["C", 0.0, 0.6667, 0.533], ["C", 0.0, 0.1667, 0.533], ["Si", 0.1667, 0.5, 0.4914], ["Si", 0.3333, 0.8333, 0.4914], ["Si", 0.1667, 1.0, 0.4914], ["Si", 0.3333, 0.3333, 0.4914], ["Si", 0.5, 0.6667, 0.4914], ["Si", 0.5, 0.1667, 0.4914], ["Si", 0.6667, 0.5, 0.4914], ["Si", 0.8333, 0.8333, 0.4914], ["Si", 0.6667, 1.0, 0.4914], ["Si", 0.8333, 0.3333, 0.4914], ["Si", 0.0, 0.6667, 0.4914], ["Si", 0.0, 0.1667, 0.4914], ["C", 0.1667, 0.6667, 0.4775], ["C", 0.3333, 0.0, 0.4775], ["C", 0.1667, 0.1667, 0.4775], ["C", 0.3333, 0.5, 0.4775], ["C", 0.5, 0.8333, 0.4775], ["C", 0.5, 0.3333, 0.4775], ["C", 0.6667, 0.6667, 0.4775], ["C", 0.8333, 0.0, 0.4775], ["C", 0.6667, 0.1667, 0.4775], ["C", 0.8333, 0.5, 0.4775], ["C", 0.0, 0.8333, 0.4775], ["C", 0.0, 0.3333, 0.4775], ["Si", 0.1667, 0.6667, 0.4361], ["Si", 0.3333, 0.0, 0.4361], ["Si", 0.1667, 0.1667, 0.4361], ["Si", 0.3333, 0.5, 0.4361], ["Si", 0.5, 0.8333, 0.4361], ["Si", 0.5, 0.3333, 0.4361], ["Si", 0.6667, 0.6667, 0.4361], ["Si", 0.8333, 0.0, 0.4361], ["Si", 0.6667, 0.1667, 0.4361], ["Si", 0.8333, 0.5, 0.4361], ["Si", 0.0, 0.8333, 0.4361], ["Si", 0.0, 0.3333, 0.4361], ["C", 1.0, 0.5, 0.4224], ["C", 0.1667, 0.8333, 0.4224], ["C", 0.0, 0.0, 0.4224], ["C", 0.1667, 0.3333, 0.4224], ["C", 0.3333, 0.6667, 0.4224], ["C", 0.3333, 0.1667, 0.4224], ["C", 0.5, 0.5, 0.4224], ["C", 0.6667, 0.8333, 0.4224], ["C", 0.5, 1.0, 0.4224], ["C", 0.6667, 0.3333, 0.4224], ["C", 0.8333, 0.6667, 0.4224], ["C", 0.8333, 0.1667, 0.4224], ["Si", 1.0, 0.5, 0.3808], ["Si", 0.1667, 0.8333, 0.3808], ["Si", 0.0, 0.0, 0.3808], ["Si", 0.1667, 0.3333, 0.3808], ["Si", 0.3333, 0.6667, 0.3808], ["Si", 0.3333, 0.1667, 0.3808], ["Si", 0.5, 0.5, 0.3808], ["Si", 0.6667, 0.8333, 0.3808], ["Si", 0.5, 1.0, 0.3808], ["Si", 0.6667, 0.3333, 0.3808], ["Si", 0.8333, 0.6667, 0.3808], ["Si", 0.8333, 0.1667, 0.3808], ["C", 0.1667, 0.6667, 0.3669], ["C", 0.3333, 0.0, 0.3669], ["C", 0.1667, 0.1667, 0.3669], ["C", 0.3333, 0.5, 0.3669], ["C", 0.5, 0.8333, 0.3669], ["C", 0.5, 0.3333, 0.3669], ["C", 0.6667, 0.6667, 0.3669], ["C", 0.8333, 0.0, 0.3669], ["C", 0.6667, 0.1667, 0.3669], ["C", 0.8333, 0.5, 0.3669], ["C", 0.0, 0.8333, 0.3669], ["C", 0.0, 0.3333, 0.3669], ["H", 0.1667, 0.6667, 0.3434], ["H", 0.3333, 0.0, 0.3434], ["H", 0.1667, 0.1667, 0.3434], ["H", 0.3333, 0.5, 0.3434], ["H", 0.5, 0.8333, 0.3434], ["H", 0.5, 0.3333, 0.3434], ["H", 0.6667, 0.6667, 0.3434], ["H", 0.8333, 0.0, 0.3434], ["H", 0.6667, 0.1667, 0.3434], ["H", 0.8333, 0.5, 0.3434], ["H", 0.0, 0.8333, 0.3434], ["H", 0.0, 0.3333, 0.3434], ["Si", 0.9958, 0.4993, 0.0013], ["Si", 0.169, 0.8345, 0.9989], ["Si", 0.0035, 0.0042, 0.9989], ["Si", 0.1707, 0.3342, 0.9971], ["Si", 0.3324, 0.6668, 0.9984], ["Si", 0.3363, 0.1698, 0.9992], ["Si", 0.5034, 0.5038, 0.0002], ["Si", 0.6664, 0.8387, 0.0012], ["Si", 0.5029, 0.003, 0.002], ["Si", 0.668, 0.3381, 0.9989], ["Si", 0.8328, 0.667, 0.9999], ["Si", 0.8331, 0.1705, 0.0001], ["C", 0.1658, 0.6671, 0.0133], ["C", 0.3339, 0.0015, 0.0134], ["C", 0.1692, 0.1688, 0.013], ["C", 0.3343, 0.5016, 0.0127], ["C", 0.4982, 0.8336, 0.0142], ["C", 0.5015, 0.3354, 0.0135], ["C", 0.6685, 0.6719, 0.014], ["C", 0.8359, 0.0042, 0.0137], ["C", 0.6681, 0.1718, 0.0143], ["C", 0.8312, 0.5012, 0.0146], ["C", 0.0018, 0.8353, 0.0127], ["C", 0.0028, 0.3345, 0.0129], ["Si", 0.1666, 0.6668, 0.0549], ["Si", 0.3329, 0.0003, 0.0551], ["Si", 0.1672, 0.1673, 0.0546], ["Si", 0.3331, 0.5, 0.0545], ["Si", 0.4994, 0.8327, 0.0554], ["Si", 0.5003, 0.3335, 0.055], ["Si", 0.6669, 0.6676, 0.0553], ["Si", 0.8342, 0.0009, 0.0551], ["Si", 0.6671, 0.1682, 0.0554], ["Si", 0.8326, 0.5001, 0.0555], ["Si", 0.0004, 0.8337, 0.0547], ["Si", 0.001, 0.3333, 0.0548], ["C", 0.1667, 0.5, 0.069], ["C", 0.3333, 0.8333, 0.069], ["C", 0.1667, 1.0, 0.069], ["C", 0.3333, 0.3333, 0.069], ["C", 0.5, 0.6667, 0.069], ["C", 0.5, 0.1667, 0.069], ["C", 0.6667, 0.5, 0.069], ["C", 0.8333, 0.8333, 0.069], ["C", 0.6667, 1.0, 0.069], ["C", 0.8333, 0.3333, 0.069], ["C", 0.0, 0.6667, 0.069], ["C", 0.0, 0.1667, 0.069], ["Si", 0.1667, 0.5, 0.1106], ["Si", 0.3333, 0.8333, 0.1106], ["Si", 0.1667, 1.0, 0.1106], ["Si", 0.3333, 0.3333, 0.1106], ["Si", 0.5, 0.6667, 0.1106], ["Si", 0.5, 0.1667, 0.1106], ["Si", 0.6667, 0.5, 0.1106], ["Si", 0.8333, 0.8333, 0.1106], ["Si", 0.6667, 1.0, 0.1106], ["Si", 0.8333, 0.3333, 0.1106], ["Si", 0.0, 0.6667, 0.1106], ["Si", 0.0, 0.1667, 0.1106], ["C", 0.1667, 0.6667, 0.1245], ["C", 0.3333, 0.0, 0.1245], ["C", 0.1667, 0.1667, 0.1245], ["C", 0.3333, 0.5, 0.1245], ["C", 0.5, 0.8333, 0.1245], ["C", 0.5, 0.3333, 0.1245], ["C", 0.6667, 0.6667, 0.1245], ["C", 0.8333, 0.0, 0.1245], ["C", 0.6667, 0.1667, 0.1245], ["C", 0.8333, 0.5, 0.1245], ["C", 0.0, 0.8333, 0.1245], ["C", 0.0, 0.3333, 0.1245], ["Si", 0.1667, 0.6667, 0.1659], ["Si", 0.3333, 0.0, 0.1659], ["Si", 0.1667, 0.1667, 0.1659], ["Si", 0.3333, 0.5, 0.1659], ["Si", 0.5, 0.8333, 0.1659], ["Si", 0.5, 0.3333, 0.1659], ["Si", 0.6667, 0.6667, 0.1659], ["Si", 0.8333, 0.0, 0.1659], ["Si", 0.6667, 0.1667, 0.1659], ["Si", 0.8333, 0.5, 0.1659], ["Si", 0.0, 0.8333, 0.1659], ["Si", 0.0, 0.3333, 0.1659], ["C", 1.0, 0.5, 0.1796], ["C", 0.1667, 0.8333, 0.1796], ["C", 0.0, 0.0, 0.1796], ["C", 0.1667, 0.3333, 0.1796], ["C", 0.3333, 0.6667, 0.1796], ["C", 0.3333, 0.1667, 0.1796], ["C", 0.5, 0.5, 0.1796], ["C", 0.6667, 0.8333, 0.1796], ["C", 0.5, 1.0, 0.1796], ["C", 0.6667, 0.3333, 0.1796], ["C", 0.8333, 0.6667, 0.1796], ["C", 0.8333, 0.1667, 0.1796], ["Si", 1.0, 0.5, 0.2212], ["Si", 0.1667, 0.8333, 0.2212], ["Si", 0.0, 0.0, 0.2212], ["Si", 0.1667, 0.3333, 0.2212], ["Si", 0.3333, 0.6667, 0.2212], ["Si", 0.3333, 0.1667, 0.2212], ["Si", 0.5, 0.5, 0.2212], ["Si", 0.6667, 0.8333, 0.2212], ["Si", 0.5, 1.0, 0.2212], ["Si", 0.6667, 0.3333, 0.2212], ["Si", 0.8333, 0.6667, 0.2212], ["Si", 0.8333, 0.1667, 0.2212], ["C", 0.1667, 0.6667, 0.2351], ["C", 0.3333, 0.0, 0.2351], ["C", 0.1667, 0.1667, 0.2351], ["C", 0.3333, 0.5, 0.2351], ["C", 0.5, 0.8333, 0.2351], ["C", 0.5, 0.3333, 0.2351], ["C", 0.6667, 0.6667, 0.2351], ["C", 0.8333, 0.0, 0.2351], ["C", 0.6667, 0.1667, 0.2351], ["C", 0.8333, 0.5, 0.2351], ["C", 0.0, 0.8333, 0.2351], ["C", 0.0, 0.3333, 0.2351], ["H", 0.1667, 0.6667, 0.2586], ["H", 0.3333, 0.0, 0.2586], ["H", 0.1667, 0.1667, 0.2586], ["H", 0.3333, 0.5, 0.2586], ["H", 0.5, 0.8333, 0.2586], ["H", 0.5, 0.3333, 0.2586], ["H", 0.6667, 0.6667, 0.2586], ["H", 0.8333, 0.0, 0.2586], ["H", 0.6667, 0.1667, 0.2586], ["H", 0.8333, 0.5, 0.2586], ["H", 0.0, 0.8333, 0.2586], ["H", 0.0, 0.3333, 0.2586], ["O", 0.5312, 0.7667, 0.8039], ["In", 0.0074, 0.3259, 0.6712], ["In", 0.7256, 0.7848, 0.8741], ["Ti", 0.4517, 0.1322, 0.8368], ["In", 0.8293, 0.9724, 0.6664], ["O", 0.499, 0.0023, 0.6385], ["O", 0.1804, 0.6362, 0.8121], ["O", 0.5278, 0.8045, 0.7402], ["O", 0.5182, 0.0737, 0.7407], ["O", 0.313, 0.1645, 0.7455], ["O", 0.1769, 0.3504, 0.6407], ["In", 0.3014, 0.0102, 0.6668], ["O", 0.5167, 0.9717, 0.9126], ["O", 0.7221, 0.6725, 0.913], ["Ti", 0.9255, 0.1115, 0.77], ["In", 0.2465, 0.2446, 0.9291], ["In", 0.3591, 0.0059, 0.9372], ["O", 0.5474, 0.4381, 0.6941], ["O", 0.2323, 0.0511, 0.9104], ["Ti", 0.8392, 0.3581, 0.934], ["O", 0.79, 0.0804, 0.7434], ["O", 0.6701, 0.8599, 0.965], ["O", 0.5251, 0.5202, 0.6372], ["O", 0.3441, 0.1683, 0.9631], ["O", 0.3102, 0.8171, 0.6853], ["In", 0.9518, 0.8176, 0.7156], ["O", 0.0058, 0.4878, 0.6386], ["O", 0.3275, 0.6683, 0.9628], ["O", 0.4709, 0.474, 0.7867], ["O", 0.2528, 0.3163, 0.7045], ["O", 0.3091, 0.5876, 0.8613], ["Ti", 0.5211, 0.6702, 0.7716], ["O", 0.0971, 0.5144, 0.7007], ["In", 0.3887, 0.438, 0.8679], ["O", 0.6151, 0.1682, 0.8623], ["O", 0.316, 0.9435, 0.8514], ["O", 0.6792, 0.3532, 0.9624], ["O", 0.0179, 0.4447, 0.9149], ["O", 0.1663, 0.8392, 0.6377], ["O", 0.3231, 0.5551, 0.758], ["In", 0.1395, 0.8957, 0.8779], ["O", 0.7645, 0.1866, 0.9136], ["Ti", 0.6598, 0.1828, 0.6651], ["In", 0.5139, 0.2728, 0.7233], ["In", 0.8365, 0.8417, 0.9416], ["O", 0.9637, 0.9202, 0.8648], ["O", 0.9132, 0.6239, 0.6919], ["O", 0.8138, 0.1722, 0.9641], ["Ti", 0.1318, 0.1458, 0.7186], ["O", 0.8259, 0.163, 0.64], ["O", 0.8226, 0.661, 0.9641], ["Ti", 0.6153, 0.9875, 0.7269], ["Ti", 0.6669, 0.0105, 0.9395], ["O", 0.1458, 0.9981, 0.6981], ["O", 0.1345, 0.8762, 0.7934], ["O", 0.6511, 0.3391, 0.8177], ["In", 0.1535, 0.6423, 0.9393], ["O", 1.0, 0.4775, 0.7696], ["O", 0.9843, 0.983, 0.7482], ["O", 0.8862, 0.6191, 0.803], ["O", 0.4986, 0.9963, 0.8096], ["In", 0.6876, 0.4149, 0.8639], ["Ti", 0.4674, 0.7985, 0.664], ["In", 0.9166, 0.8218, 0.7849], ["In", 0.6966, 0.0011, 0.8166], ["O", 0.1517, 0.7254, 0.8972], ["O", 0.2522, 0.7786, 0.7547], ["O", 0.18, 0.2833, 0.8857], ["O", 0.7066, 0.6992, 0.7668], ["O", 0.3336, 0.685, 0.6359], ["O", 0.6712, 0.3194, 0.638], ["O", 0.1817, 0.8345, 0.9624], ["In", 0.0985, 0.5289, 0.8733], ["O", 0.967, 0.6934, 0.7485], ["O", 0.9902, 0.9991, 0.6379], ["O", 0.7781, 0.7927, 0.6918], ["O", 0.642, 0.834, 0.6381], ["O", 0.4625, 0.4048, 0.9121], ["O", 0.6317, 0.9814, 0.6854], ["In", 0.3007, 0.663, 0.7219], ["O", 0.1093, 0.2557, 0.7599], ["O", 0.5225, 0.5071, 0.9649], ["O", 0.8592, 0.2046, 0.7967], ["O", 0.5964, 0.8782, 0.8579], ["In", 0.0431, 0.1457, 0.8528], ["O", 0.9778, 0.4939, 0.9655], ["In", 0.8997, 0.4773, 0.7263], ["O", 0.6177, 0.5728, 0.8567], ["In", 0.2944, 0.2683, 0.784], ["O", 0.1799, 0.3041, 0.8198], ["O", 0.4353, 0.2701, 0.8568], ["O", 0.8815, 0.9807, 0.8032], ["In", 0.0943, 0.6633, 0.6668], ["O", 0.1756, 0.3297, 0.9616], ["In", 0.7137, 0.5924, 0.6704], ["Ti", 0.6288, 0.4944, 0.9341], ["O", 0.8506, 0.6707, 0.6362], ["O", 0.5146, 0.0073, 0.966], ["O", 0.7519, 0.9419, 0.9106], ["In", 0.3696, 0.4115, 0.6682], ["O", 0.9035, 0.4505, 0.8531], ["O", 0.5015, 0.1543, 0.6856], ["O", 0.0055, 0.0071, 0.9628], ["O", 0.3633, 0.1431, 0.8032], ["In", 0.3536, 0.9956, 0.7717], ["In", 0.8649, 0.3957, 0.8091], ["In", 0.166, 0.4521, 0.7896], ["O", 0.7449, 0.4297, 0.91], ["In", 0.6734, 0.4947, 0.7852], ["O", 0.333, 0.1817, 0.6394], ["In", 0.3805, 0.7837, 0.8353], ["Ti", 0.6795, 0.0644, 0.8805], ["O", 0.6994, 0.3944, 0.7479], ["Ti", 0.0947, 0.698, 0.7801], ["O", 0.4272, 0.6435, 0.6857], ["O", 0.9805, 0.1413, 0.6944], ["O", 0.839, 0.1191, 0.8558], ["O", 0.8039, 0.2983, 0.691]]}, "structure_after_r2scan": {"lattice_angstrom": [[9.228, 5.328, 0.0], [-9.228, 5.328, 0.0], [0.0, 0.0, 45.522]], "sites_fractional": [["Si", 0.9985, 0.4954, 0.6023], ["Si", 0.1634, 0.8324, 0.6013], ["Si", 0.9979, 0.9985, 0.6028], ["Si", 0.1676, 0.3333, 0.6034], ["Si", 0.3313, 0.6671, 0.6006], ["Si", 0.3319, 0.1676, 0.6026], ["Si", 0.5047, 0.5038, 0.6015], ["Si", 0.6617, 0.8312, 0.6016], ["Si", 0.4981, 0.9986, 0.6021], ["Si", 0.6667, 0.3307, 0.6022], ["Si", 0.8353, 0.6672, 0.6016], ["Si", 0.8309, 0.1632, 0.6027], ["C", 0.1629, 0.6645, 0.5882], ["C", 0.3322, 0.0004, 0.5889], ["C", 0.166, 0.167, 0.5889], ["C", 0.3336, 0.4996, 0.5888], ["C", 0.4978, 0.8332, 0.5875], ["C", 0.5003, 0.3333, 0.5888], ["C", 0.6684, 0.6686, 0.5879], ["C", 0.8304, 0.998, 0.5887], ["C", 0.6659, 0.1644, 0.5884], ["C", 0.8329, 0.4976, 0.5886], ["C", 0.9999, 0.8341, 0.5877], ["C", 0.9992, 0.3296, 0.5892], ["Si", 0.1654, 0.6661, 0.5467], ["Si", 0.333, 0.0003, 0.5469], ["Si", 0.1665, 0.1668, 0.5472], ["Si", 0.3332, 0.4994, 0.5469], ["Si", 0.4999, 0.8336, 0.5464], ["Si", 0.5, 0.3332, 0.547], ["Si", 0.6671, 0.6673, 0.5466], ["Si", 0.8327, 0.9996, 0.547], ["Si", 0.6666, 0.166, 0.5468], ["Si", 0.8333, 0.4994, 0.5469], ["Si", 1.0, 0.8337, 0.5467], ["Si", 0.9998, 0.3322, 0.5471], ["C", 0.1667, 0.5, 0.533], ["C", 0.3333, 0.8333, 0.533], ["C", 0.1667, 1.0, 0.533], ["C", 0.3333, 0.3333, 0.533], ["C", 0.5, 0.6667, 0.533], ["C", 0.5, 0.1667, 0.533], ["C", 0.6667, 0.5, 0.533], ["C", 0.8333, 0.8333, 0.533], ["C", 0.6667, 1.0, 0.533], ["C", 0.8333, 0.3333, 0.533], ["C", 0.0, 0.6667, 0.533], ["C", 0.0, 0.1667, 0.533], ["Si", 0.1667, 0.5, 0.4914], ["Si", 0.3333, 0.8333, 0.4914], ["Si", 0.1667, 1.0, 0.4914], ["Si", 0.3333, 0.3333, 0.4914], ["Si", 0.5, 0.6667, 0.4914], ["Si", 0.5, 0.1667, 0.4914], ["Si", 0.6667, 0.5, 0.4914], ["Si", 0.8333, 0.8333, 0.4914], ["Si", 0.6667, 1.0, 0.4914], ["Si", 0.8333, 0.3333, 0.4914], ["Si", 0.0, 0.6667, 0.4914], ["Si", 0.0, 0.1667, 0.4914], ["C", 0.1667, 0.6667, 0.4775], ["C", 0.3333, 0.0, 0.4775], ["C", 0.1667, 0.1667, 0.4775], ["C", 0.3333, 0.5, 0.4775], ["C", 0.5, 0.8333, 0.4775], ["C", 0.5, 0.3333, 0.4775], ["C", 0.6667, 0.6667, 0.4775], ["C", 0.8333, 0.0, 0.4775], ["C", 0.6667, 0.1667, 0.4775], ["C", 0.8333, 0.5, 0.4775], ["C", 0.0, 0.8333, 0.4775], ["C", 0.0, 0.3333, 0.4775], ["Si", 0.1667, 0.6667, 0.4361], ["Si", 0.3333, 0.0, 0.4361], ["Si", 0.1667, 0.1667, 0.4361], ["Si", 0.3333, 0.5, 0.4361], ["Si", 0.5, 0.8333, 0.4361], ["Si", 0.5, 0.3333, 0.4361], ["Si", 0.6667, 0.6667, 0.4361], ["Si", 0.8333, 0.0, 0.4361], ["Si", 0.6667, 0.1667, 0.4361], ["Si", 0.8333, 0.5, 0.4361], ["Si", 0.0, 0.8333, 0.4361], ["Si", 0.0, 0.3333, 0.4361], ["C", 1.0, 0.5, 0.4224], ["C", 0.1667, 0.8333, 0.4224], ["C", 0.0, 0.0, 0.4224], ["C", 0.1667, 0.3333, 0.4224], ["C", 0.3333, 0.6667, 0.4224], ["C", 0.3333, 0.1667, 0.4224], ["C", 0.5, 0.5, 0.4224], ["C", 0.6667, 0.8333, 0.4224], ["C", 0.5, 1.0, 0.4224], ["C", 0.6667, 0.3333, 0.4224], ["C", 0.8333, 0.6667, 0.4224], ["C", 0.8333, 0.1667, 0.4224], ["Si", 1.0, 0.5, 0.3808], ["Si", 0.1667, 0.8333, 0.3808], ["Si", 0.0, 0.0, 0.3808], ["Si", 0.1667, 0.3333, 0.3808], ["Si", 0.3333, 0.6667, 0.3808], ["Si", 0.3333, 0.1667, 0.3808], ["Si", 0.5, 0.5, 0.3808], ["Si", 0.6667, 0.8333, 0.3808], ["Si", 0.5, 1.0, 0.3808], ["Si", 0.6667, 0.3333, 0.3808], ["Si", 0.8333, 0.6667, 0.3808], ["Si", 0.8333, 0.1667, 0.3808], ["C", 0.1667, 0.6667, 0.3669], ["C", 0.3333, 0.0, 0.3669], ["C", 0.1667, 0.1667, 0.3669], ["C", 0.3333, 0.5, 0.3669], ["C", 0.5, 0.8333, 0.3669], ["C", 0.5, 0.3333, 0.3669], ["C", 0.6667, 0.6667, 0.3669], ["C", 0.8333, 0.0, 0.3669], ["C", 0.6667, 0.1667, 0.3669], ["C", 0.8333, 0.5, 0.3669], ["C", 0.0, 0.8333, 0.3669], ["C", 0.0, 0.3333, 0.3669], ["H", 0.1667, 0.6667, 0.3434], ["H", 0.3333, 0.0, 0.3434], ["H", 0.1667, 0.1667, 0.3434], ["H", 0.3333, 0.5, 0.3434], ["H", 0.5, 0.8333, 0.3434], ["H", 0.5, 0.3333, 0.3434], ["H", 0.6667, 0.6667, 0.3434], ["H", 0.8333, 0.0, 0.3434], ["H", 0.6667, 0.1667, 0.3434], ["H", 0.8333, 0.5, 0.3434], ["H", 0.0, 0.8333, 0.3434], ["H", 0.0, 0.3333, 0.3434], ["Si", 0.9949, 0.4973, 0.0015], ["Si", 0.1683, 0.8318, 0.999], ["Si", 0.0032, 0.0024, 0.9988], ["Si", 0.1701, 0.3324, 0.9973], ["Si", 0.3325, 0.6651, 0.9986], ["Si", 0.3356, 0.1674, 0.9995], ["Si", 0.5029, 0.5018, 0.0004], ["Si", 0.6662, 0.8365, 0.0016], ["Si", 0.5031, 0.0014, 0.0022], ["Si", 0.6675, 0.3361, 0.9995], ["Si", 0.8327, 0.665, 0.0001], ["Si", 0.8327, 0.1685, 0.0005], ["C", 0.1653, 0.665, 0.0133], ["C", 0.3337, 0.9996, 0.0133], ["C", 0.1687, 0.167, 0.0129], ["C", 0.3342, 0.4999, 0.0127], ["C", 0.4983, 0.8321, 0.0142], ["C", 0.5008, 0.3335, 0.0136], ["C", 0.6681, 0.6698, 0.014], ["C", 0.8359, 0.0026, 0.0136], ["C", 0.6679, 0.17, 0.0144], ["C", 0.8311, 0.4997, 0.0147], ["C", 0.0017, 0.8338, 0.0125], ["C", 0.0023, 0.3329, 0.0129], ["Si", 0.1664, 0.6664, 0.055], ["Si", 0.3329, 0.9998, 0.0552], ["Si", 0.167, 0.1669, 0.0547], ["Si", 0.3331, 0.4997, 0.0546], ["Si", 0.4992, 0.8323, 0.0555], ["Si", 0.5001, 0.3331, 0.0551], ["Si", 0.6668, 0.6673, 0.0554], ["Si", 0.8343, 0.0008, 0.0552], ["Si", 0.667, 0.1679, 0.0556], ["Si", 0.8324, 0.4998, 0.0556], ["Si", 0.0004, 0.8334, 0.0547], ["Si", 0.0008, 0.3329, 0.0549], ["C", 0.1667, 0.5, 0.069], ["C", 0.3333, 0.8333, 0.069], ["C", 0.1667, 1.0, 0.069], ["C", 0.3333, 0.3333, 0.069], ["C", 0.5, 0.6667, 0.069], ["C", 0.5, 0.1667, 0.069], ["C", 0.6667, 0.5, 0.069], ["C", 0.8333, 0.8333, 0.069], ["C", 0.6667, 1.0, 0.069], ["C", 0.8333, 0.3333, 0.069], ["C", 0.0, 0.6667, 0.069], ["C", 0.0, 0.1667, 0.069], ["Si", 0.1667, 0.5, 0.1106], ["Si", 0.3333, 0.8333, 0.1106], ["Si", 0.1667, 1.0, 0.1106], ["Si", 0.3333, 0.3333, 0.1106], ["Si", 0.5, 0.6667, 0.1106], ["Si", 0.5, 0.1667, 0.1106], ["Si", 0.6667, 0.5, 0.1106], ["Si", 0.8333, 0.8333, 0.1106], ["Si", 0.6667, 1.0, 0.1106], ["Si", 0.8333, 0.3333, 0.1106], ["Si", 0.0, 0.6667, 0.1106], ["Si", 0.0, 0.1667, 0.1106], ["C", 0.1667, 0.6667, 0.1245], ["C", 0.3333, 0.0, 0.1245], ["C", 0.1667, 0.1667, 0.1245], ["C", 0.3333, 0.5, 0.1245], ["C", 0.5, 0.8333, 0.1245], ["C", 0.5, 0.3333, 0.1245], ["C", 0.6667, 0.6667, 0.1245], ["C", 0.8333, 0.0, 0.1245], ["C", 0.6667, 0.1667, 0.1245], ["C", 0.8333, 0.5, 0.1245], ["C", 0.0, 0.8333, 0.1245], ["C", 0.0, 0.3333, 0.1245], ["Si", 0.1667, 0.6667, 0.1659], ["Si", 0.3333, 0.0, 0.1659], ["Si", 0.1667, 0.1667, 0.1659], ["Si", 0.3333, 0.5, 0.1659], ["Si", 0.5, 0.8333, 0.1659], ["Si", 0.5, 0.3333, 0.1659], ["Si", 0.6667, 0.6667, 0.1659], ["Si", 0.8333, 0.0, 0.1659], ["Si", 0.6667, 0.1667, 0.1659], ["Si", 0.8333, 0.5, 0.1659], ["Si", 0.0, 0.8333, 0.1659], ["Si", 0.0, 0.3333, 0.1659], ["C", 1.0, 0.5, 0.1796], ["C", 0.1667, 0.8333, 0.1796], ["C", 0.0, 0.0, 0.1796], ["C", 0.1667, 0.3333, 0.1796], ["C", 0.3333, 0.6667, 0.1796], ["C", 0.3333, 0.1667, 0.1796], ["C", 0.5, 0.5, 0.1796], ["C", 0.6667, 0.8333, 0.1796], ["C", 0.5, 1.0, 0.1796], ["C", 0.6667, 0.3333, 0.1796], ["C", 0.8333, 0.6667, 0.1796], ["C", 0.8333, 0.1667, 0.1796], ["Si", 1.0, 0.5, 0.2212], ["Si", 0.1667, 0.8333, 0.2212], ["Si", 0.0, 0.0, 0.2212], ["Si", 0.1667, 0.3333, 0.2212], ["Si", 0.3333, 0.6667, 0.2212], ["Si", 0.3333, 0.1667, 0.2212], ["Si", 0.5, 0.5, 0.2212], ["Si", 0.6667, 0.8333, 0.2212], ["Si", 0.5, 1.0, 0.2212], ["Si", 0.6667, 0.3333, 0.2212], ["Si", 0.8333, 0.6667, 0.2212], ["Si", 0.8333, 0.1667, 0.2212], ["C", 0.1667, 0.6667, 0.2351], ["C", 0.3333, 0.0, 0.2351], ["C", 0.1667, 0.1667, 0.2351], ["C", 0.3333, 0.5, 0.2351], ["C", 0.5, 0.8333, 0.2351], ["C", 0.5, 0.3333, 0.2351], ["C", 0.6667, 0.6667, 0.2351], ["C", 0.8333, 0.0, 0.2351], ["C", 0.6667, 0.1667, 0.2351], ["C", 0.8333, 0.5, 0.2351], ["C", 0.0, 0.8333, 0.2351], ["C", 0.0, 0.3333, 0.2351], ["H", 0.1667, 0.6667, 0.2586], ["H", 0.3333, 0.0, 0.2586], ["H", 0.1667, 0.1667, 0.2586], ["H", 0.3333, 0.5, 0.2586], ["H", 0.5, 0.8333, 0.2586], ["H", 0.5, 0.3333, 0.2586], ["H", 0.6667, 0.6667, 0.2586], ["H", 0.8333, 0.0, 0.2586], ["H", 0.6667, 0.1667, 0.2586], ["H", 0.8333, 0.5, 0.2586], ["H", 0.0, 0.8333, 0.2586], ["H", 0.0, 0.3333, 0.2586], ["O", 0.5272, 0.7483, 0.8044], ["In", 0.009, 0.3228, 0.6702], ["In", 0.7215, 0.7705, 0.8748], ["Ti", 0.4477, 0.1153, 0.8379], ["In", 0.8312, 0.9689, 0.6659], ["O", 0.4986, 0.9987, 0.6387], ["O", 0.182, 0.6214, 0.8116], ["O", 0.5328, 0.8015, 0.7421], ["O", 0.5253, 0.0672, 0.7412], ["O", 0.3139, 0.1498, 0.7459], ["O", 0.176, 0.3412, 0.6403], ["In", 0.302, 0.9981, 0.6668], ["O", 0.5154, 0.9604, 0.9128], ["O", 0.7165, 0.6622, 0.9137], ["Ti", 0.9258, 0.0988, 0.77], ["In", 0.2365, 0.2302, 0.9304], ["In", 0.3577, 0.0004, 0.938], ["O", 0.5469, 0.4243, 0.6929], ["O", 0.2282, 0.0394, 0.9105], ["Ti", 0.8375, 0.3483, 0.935], ["O", 0.7972, 0.0755, 0.7425], ["O", 0.6705, 0.8559, 0.9651], ["O", 0.5198, 0.5154, 0.6375], ["O", 0.3423, 0.1633, 0.9632], ["O", 0.3066, 0.8105, 0.6857], ["In", 0.9528, 0.8086, 0.7155], ["O", 0.0051, 0.4835, 0.6386], ["O", 0.3299, 0.6673, 0.963], ["O", 0.4624, 0.4573, 0.7867], ["O", 0.262, 0.3042, 0.7037], ["O", 0.3072, 0.5709, 0.8624], ["Ti", 0.5178, 0.6578, 0.7714], ["O", 0.0966, 0.5081, 0.7007], ["In", 0.3896, 0.4236, 0.8696], ["O", 0.6128, 0.1549, 0.8628], ["O", 0.313, 0.9264, 0.8521], ["O", 0.6774, 0.3484, 0.9627], ["O", 0.0164, 0.4303, 0.9161], ["O", 0.1636, 0.8334, 0.6376], ["O", 0.3231, 0.5457, 0.7568], ["In", 0.1371, 0.8813, 0.8786], ["O", 0.7621, 0.1773, 0.9134], ["Ti", 0.6605, 0.1795, 0.6648], ["In", 0.5136, 0.2637, 0.7235], ["In", 0.8357, 0.8352, 0.9418], ["O", 0.9619, 0.9069, 0.8655], ["O", 0.9087, 0.6155, 0.6918], ["O", 0.8133, 0.1692, 0.9642], ["Ti", 0.1313, 0.1384, 0.7179], ["O", 0.8241, 0.1594, 0.64], ["O", 0.8232, 0.6572, 0.9642], ["Ti", 0.6202, 0.9807, 0.7267], ["Ti", 0.6657, 0.0039, 0.9404], ["O", 0.145, 0.9901, 0.6978], ["O", 0.1289, 0.8592, 0.7941], ["O", 0.6482, 0.3245, 0.8181], ["In", 0.153, 0.6337, 0.9398], ["O", 0.9981, 0.4639, 0.7696], ["O", 0.984, 0.9698, 0.7487], ["O", 0.8825, 0.6028, 0.8029], ["O", 0.4969, 0.9808, 0.8102], ["In", 0.6891, 0.3992, 0.8644], ["Ti", 0.4709, 0.7953, 0.6632], ["In", 0.912, 0.8054, 0.7848], ["In", 0.6945, 0.9858, 0.8172], ["O", 0.1423, 0.7065, 0.897], ["O", 0.2534, 0.7696, 0.7551], ["O", 0.1758, 0.2718, 0.8862], ["O", 0.702, 0.6814, 0.767], ["O", 0.3319, 0.6788, 0.6363], ["O", 0.6689, 0.3158, 0.6383], ["O", 0.1808, 0.8285, 0.9623], ["In", 0.0956, 0.5081, 0.8744], ["O", 0.969, 0.6822, 0.7483], ["O", 0.9943, 0.0008, 0.638], ["O", 0.7802, 0.7915, 0.6923], ["O", 0.6433, 0.83, 0.6381], ["O", 0.4585, 0.3886, 0.913], ["O", 0.6352, 0.9789, 0.6854], ["In", 0.3027, 0.659, 0.7212], ["O", 0.1096, 0.2432, 0.759], ["O", 0.5225, 0.5037, 0.9649], ["O", 0.8556, 0.1887, 0.7967], ["O", 0.5923, 0.8623, 0.8586], ["In", 0.0402, 0.1323, 0.8535], ["O", 0.9752, 0.4902, 0.9656], ["In", 0.8973, 0.468, 0.726], ["O", 0.6183, 0.5574, 0.8573], ["In", 0.29, 0.2485, 0.7843], ["O", 0.1688, 0.2822, 0.8187], ["O", 0.4276, 0.2522, 0.857], ["O", 0.8744, 0.963, 0.8027], ["In", 0.0919, 0.6577, 0.6667], ["O", 0.1741, 0.3275, 0.9617], ["In", 0.7072, 0.5913, 0.6703], ["Ti", 0.626, 0.4841, 0.9351], ["O", 0.8473, 0.6702, 0.6367], ["O", 0.5164, 0.0063, 0.966], ["O", 0.7492, 0.9332, 0.9105], ["In", 0.3651, 0.3614, 0.6643], ["O", 0.9045, 0.4344, 0.8527], ["O", 0.4998, 0.1455, 0.6857], ["O", 0.0054, 0.005, 0.9625], ["O", 0.3575, 0.1232, 0.8039], ["In", 0.3583, 0.9837, 0.772], ["In", 0.8619, 0.3806, 0.8087], ["In", 0.167, 0.4389, 0.7884], ["O", 0.7448, 0.4203, 0.9103], ["In", 0.6661, 0.4792, 0.7862], ["O", 0.3327, 0.1728, 0.6391], ["In", 0.3779, 0.7659, 0.836], ["Ti", 0.6769, 0.05, 0.8815], ["O", 0.698, 0.3854, 0.7483], ["Ti", 0.0939, 0.6854, 0.7804], ["O", 0.4419, 0.6576, 0.6876], ["O", 0.9853, 0.1395, 0.694], ["O", 0.8354, 0.1016, 0.856], ["O", 0.8036, 0.2911, 0.6913]]}, "definitions": "The barrier for holes is the channel's valence edge less the insulator's, and that for electrons is the insulator's conduction edge less the channel's. By our own rule, the glass's valence edge passes over one filled level for every 20 anions, which in oxides usually puts it 0.2 to 0.7 eV under the highest, and with nitrogen can put it further. Its conduction edge passes over up to as many empty levels that are spread over fewer than ten atoms.", "run_times": ["r²SCAN and HSE06 on the channel's crystal (8 atoms): 8 s on 16 vCPUs (Intel Xeon).", "melt, quench and vibrations of the glass with PET-MAD, 6 runs (114 atoms): 1,608 to 2,922 s each on 4 vCPUs (AMD EPYC, Intel Xeon).", "r²SCAN relaxation of the glass in the DFT code, 6 runs (114 atoms): 262 to 987 s each on 16 vCPUs (AMD EPYC, Intel Xeon).", "levels of the glass in the DFT code, once with HSE06 and twice with dielectric-dependent PBE0, 6 runs (114 atoms): 445 to 1,328 s each on 16 vCPUs (AMD EPYC, Intel Xeon).", "melt and quench of the insulator on the channel with PET-MAD, 10 runs (286 atoms): 1,519 to 1,803 s each on 16 vCPUs (AMD EPYC).", "r²SCAN relaxation of the stack in the DFT code, 10 runs (382 atoms): 221 to 742 s each on 16 vCPUs (AMD EPYC, Intel Xeon)."]}